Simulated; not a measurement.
{"title": "On β-Si₃N₄(0001) with 6.0 F and 6.0 NH per nm², BCl₃ hands one Cl to one Si atom, and leaves with one of the surface's halogen atoms", "sort": "barrier of a ligand exchange", "process": "A model of a step in thermal atomic layer etching. Materials and reagents are varied systematically, so this pair needn't be a known or workable etch.", "equation": "F* + BCl₃ → Cl* + BFCl₂", "notation": "A star marks what is bound to the surface. Each gas is the one written molecule, though some would condense or form dimers, as those of Al and Ga do strongly.", "surface": "β-Si₃N₄(0001) with 6.0 F and 6.0 NH per nm². The reacting atom is one of the top Si atoms, chosen for its bonds to F. It starts with 3 N and 1 F as neighbours, of which 1 F is terminal. Only paths that hand the ligand to that atom were searched.", "series": [{"series": "On fluorides and fluorinated surfaces, BCl₃ hands one Cl to a metal atom, and leaves with one of the surface's halogen atoms", "what_changes": "the surface", "here": "β-Si₃N₄(0001) with 6.0 F and 6.0 NH per nm²"}, {"series": "On β-Si₃N₄(0001) with 6.0 F and 6.0 NH per nm², a reagent hands one Cl to one Si atom, and leaves with one of the surface's halogen atoms", "what_changes": "the reagent", "here": "BCl₃"}, {"series": "On β-Si₃N₄(0001) with 6.0 F and 6.0 NH per nm², MCl₃ hands one Cl to one Si atom, and leaves with one of the surface's halogen atoms", "what_changes": "the central atom M", "here": "B"}, {"series": "On β-Si₃N₄(0001) with 6.0 F and 6.0 NH per nm², a compound of B hands one Cl to one Si atom, and leaves with one of the surface's halogen atoms", "what_changes": "the ligands that stay", "here": "BCl₃"}, {"series": "On β-Si₃N₄(0001) with 6.0 F and 6.0 NH per nm², BL₃ hands one L to one Si atom, and leaves with one of the surface's halogen atoms", "what_changes": "the ligand L", "here": "Cl"}], "method": {"slab": "The slab was cut from the bulk crystal, with five atomic planes. Its lowest layers are held at the bulk's places, and their cut bonds are capped with H. Its top was annealed with the learned potential PET-MAD-S 1.6, and r²SCAN+rVV10 then chose among several forms. For this record DFT relaxed all but the 60 held atoms of the slab's 141 (Si₄₅N₆₀H₂₇F₉), in a periodic cell of 13.16 by 13.16 Å at 120° (1.50 nm²) that is 25 Å high.", "dft": "Plane-wave PAW DFT, with a cutoff of 570 eV (around which the plane waves fade out), the Γ point alone, Gaussian smearing of 0.02 eV and a dipole correction. Each gas is one molecule in a box, at the same cutoff. Structures were converged on r²SCAN+rVV10's own forces, to 0.03 eV/Å unless a doubt says otherwise, by our optimiser, in which a learned potential only chooses the next point. Each energy is then a single point with a search for lower electronic states, magnetic ones included. The values in HSE06-D3(BJ), rev-vdW-DF2, RPBE and ωB97M-V are such single points on r²SCAN+rVV10's structures, and not those methods' own minima or saddles. RPBE has no dispersion term, so can put a state that dispersion binds, as it does a large adsorbed molecule, far too high.", "search": "Paths were searched with the potential PET-MAD (PET-MAD-S 1.6, learned from r²SCAN without spin), with D3(BJ) added. From 3 choices of reacting atoms it relaxed 224 poses with the bonds half made, tried to climb from 32 of them to saddles, and drove the bonds from 20 other starts, and found 51 paths, repeats included. One of the lowest paths was then tried in DFT. Each saddle has a negative curvature in DFT, and was followed down on both sides. A lower path, or another reaction altogether, may exist. Any barrier between the gas and the path's start wasn't searched for in DFT. Where a path's products lie above its saddle, it was ranked mostly by their energy in the potential. The potential also searched for deeper bound states, from about 30 starts in which the ligand had already passed. By the potential, none was deep enough for its rise to the products to exceed the path's largest.", "clusters": "A value “on a cluster” is the slab's in ωB97M-V, plus the named method's less ωB97M-V's on H6BCl3FN3Si, which is cut from each structure around the reacting atoms, with H on its 5 cut bonds. A gas is its own cluster. Those runs are the DFT code's, all-electron and scalar-relativistic, with the functionals in x2c-TZVPPall with added diffuse functions, and with no counterpoise correction. CCSD(T) is on restricted Hartree–Fock orbitals, with a frozen core and frozen natural orbitals, in x2c-TZVPPall, and MP2 adds the step to x2c-QZVPPall with diffuse functions, without extrapolating. Whatever the cluster leaves out, such as most of a molecule's binding by dispersion, stays the hybrid's. As a test of the cut, the change from r²SCAN+rVV10 to ωB97M-V in the barrier differs by 0.03 eV between cluster and slab, or 2% of that value.", "zero_point_terms": "They are harmonic, from the vibrations of 10 atoms at and around the reacting bonds, with all the others held.", "warnings": "The optimiser's points go through the program's interface for dynamics, which can warn of a trajectory's energy whenever the search jumps to an unrelated structure. A real change of electronic state at a given structure shows against its single point, and is then listed as a doubt."}, "known_errors": ["This sort missed our check against the temperatures at which chlorosilanes begin to exchange Cl for F on fluoride powders, which tests only an order. Over 14 cases, the path's highest point over the free reagent in r²SCAN+rVV10 put 16 of 22 like pairs (73%) in the measured order, where the mark was 75% and chance gives 50%. No other reagent or sort of surface was tested. Si(CH₃)₄, which doesn't react, lay above SiCl₄ on 5 of the 5 fluorides that have both values, where the mark was 5 of 6. No single step's measured barrier was found.", "A search with twice the effort and another seed led DFT to a highest saddle or a product over 0.1 eV lower in 8 of 28 repeated cases (by up to 1.19 eV), and to another sort of outcome in 3. On bare oxides alone, it found a lower one in 4 of 7. A finer k-mesh changed 14 cases' energies by 0.003 eV on average (0.4% of their mean size), and by at most 0.01.", "Molecules and crystals passed our check of the changes between like cases, against measured or tabulated enthalpies, which include the vibrations that these energies lack. r²SCAN+rVV10's mean errors, with their shares of the enthalpies' mean size, were 0.17 eV (5%) for 19 sublimations of halides, 0.10 eV (9%) for 13 gaseous dimers and adducts, 0.31 eV (33%) for 9 gas reactions that each exchange two to four F for Cl (half of it from InF₃ alone) and 0.33 eV (35%) for 4 reactions that form gaseous acetylacetonates. In the first two groups its values mostly lie above the enthalpies. On r²SCAN+rVV10's structures the four shares were 4, 8, 50 and 52% in HSE06-D3(BJ); 11, 10, 39 and 46% in rev-vdW-DF2; 43, 42, 41 and 53% in RPBE; 4, 5, 35 and 24% in ωB97M-V.", "Energies are electronic ones, extrapolated to no smearing, with no zero-point, thermal or entropy terms and no spin–orbit coupling. They hold for this slab and coverage, and the slab's size wasn't varied for this case."], "reacting_bonds": {"site_and_mechanism": "B goes to a terminal F of the same Si atom", "bonds_to_form": ["Cl144–Si85", "B142–F133"], "bonds_to_break": ["B142–Cl144"], "bonds_free_to_break_or_stay": ["F133–Si85"]}, "outcome": "One saddle was found on the path.", "values": [{"quantity": "barrier", "definition": "The energy of the saddle less that of the path's start.", "eV": {"r²SCAN+rVV10": 1.57, "CCSD(T) on a cluster": 1.71, "HSE06-D3(BJ)": 1.58, "rev-vdW-DF2": 1.51, "RPBE": 2.0, "ωB97M-V": 1.55}, "agreement": "The slab's 4 methods with dispersion span 0.07 eV, or 4% of r²SCAN+rVV10's value.", "zero_point_term_to_add_eV": {"r²SCAN+rVV10": -0.01}}, {"quantity": "saddle's energy from the gas", "definition": "The energy of the saddle less that of the reactants apart. It's negative where the saddle lies below the gas's level.", "eV": {"r²SCAN+rVV10": 1.19, "CCSD(T) on a cluster": 1.31, "HSE06-D3(BJ)": 1.16, "rev-vdW-DF2": 1.2, "RPBE": 2.22, "ωB97M-V": 1.14}, "agreement": "The slab's 4 methods with dispersion agree on the sign, and span 0.06 eV, or 5% of r²SCAN+rVV10's value. RPBE, without dispersion, has the same sign as r²SCAN+rVV10.", "zero_point_term_to_add_eV": {"r²SCAN+rVV10": 0.01}}, {"quantity": "reverse barrier", "definition": "The energy of the saddle less that of the path's end.", "eV": {"r²SCAN+rVV10": 1.43, "CCSD(T) on a cluster": 1.55, "HSE06-D3(BJ)": 1.49, "rev-vdW-DF2": 1.38, "RPBE": 1.8, "ωB97M-V": 1.45}, "agreement": "The slab's 4 methods with dispersion span 0.11 eV, or 8% of r²SCAN+rVV10's value.", "zero_point_term_to_add_eV": {"r²SCAN+rVV10": -0.01}}, {"quantity": "largest rise", "definition": "Each method's own largest rise from one state to a later one, between the reactants and the products, among the states that it calculated. In r²SCAN+rVV10 it's from the path's start to the saddle.", "eV": {"r²SCAN+rVV10": 1.57, "CCSD(T) on a cluster": 1.71, "HSE06-D3(BJ)": 1.58, "rev-vdW-DF2": 1.51, "RPBE": 2.22, "ωB97M-V": 1.55}, "agreement": "The slab's 4 methods with dispersion span 0.07 eV, or 4% of r²SCAN+rVV10's value.", "zero_point_term_to_add_eV": {"r²SCAN+rVV10": -0.01}}, {"quantity": "adsorption energy", "definition": "The energy of the path's start less that of the reactants apart. It's negative where the gas binds, before it reacts. Only places near the reacting sites were searched.", "eV": {"r²SCAN+rVV10": -0.39, "CCSD(T) on a cluster": -0.4, "HSE06-D3(BJ)": -0.42, "rev-vdW-DF2": -0.31, "RPBE": 0.21, "ωB97M-V": -0.41}, "agreement": "The slab's 4 methods with dispersion agree on the sign, and span 0.11 eV, or 28% of r²SCAN+rVV10's value. RPBE, without dispersion, has the opposite sign to r²SCAN+rVV10.", "zero_point_term_to_add_eV": {"r²SCAN+rVV10": 0.01}}, {"quantity": "reaction energy", "definition": "The energy of the products apart less that of the reactants apart. It's negative where the step releases energy. The surface after was relaxed from this path's end, and may not be in its lowest form.", "eV": {"r²SCAN+rVV10": 0.05, "CCSD(T) on a cluster": 0.05, "HSE06-D3(BJ)": -0.06, "rev-vdW-DF2": 0.03, "RPBE": 0.16, "ωB97M-V": -0.01}, "agreement": "The slab's 4 methods with dispersion disagree on the sign, and span 0.11 eV. RPBE, without dispersion, has the same sign as r²SCAN+rVV10.", "zero_point_term_to_add_eV": {"r²SCAN+rVV10": 0.0}}, {"quantity": "reaction energy before anything leaves", "definition": "The energy of the path's end less that of the reactants apart.", "eV": {"r²SCAN+rVV10": -0.25, "CCSD(T) on a cluster": -0.24, "HSE06-D3(BJ)": -0.33, "rev-vdW-DF2": -0.18, "RPBE": 0.42, "ωB97M-V": -0.31}, "agreement": "The slab's 4 methods with dispersion agree on the sign, and span 0.15 eV, or 60% of r²SCAN+rVV10's value. RPBE, without dispersion, has the opposite sign to r²SCAN+rVV10.", "zero_point_term_to_add_eV": {"r²SCAN+rVV10": 0.02}}, {"quantity": "desorption energy of what leaves", "definition": "The energy of the products apart less that of the path's end. It includes the surface's relaxation afterwards, and no barrier to it was searched for.", "eV": {"r²SCAN+rVV10": 0.3, "CCSD(T) on a cluster": 0.29, "HSE06-D3(BJ)": 0.27, "rev-vdW-DF2": 0.21, "RPBE": -0.26, "ωB97M-V": 0.3}, "agreement": "The slab's 4 methods with dispersion agree on the sign, and span 0.09 eV, or 30% of r²SCAN+rVV10's value. RPBE, without dispersion, has the opposite sign to r²SCAN+rVV10.", "zero_point_term_to_add_eV": {"r²SCAN+rVV10": -0.01}}], "rate_constants": {"about": "log₁₀ of rates in s⁻¹ over one saddle at one site, by harmonic transition-state theory. Each takes its method's energies, and r²SCAN+rVV10's quantum vibrations of the atoms that the zero-point terms cover, with those under 50 cm⁻¹ raised to that. The spread is that of the methods with dispersion. It isn't the whole error, since tunnelling, other paths, anharmonic motion and the other atoms' entropy are left out. None is given where a barrier is too low for the theory, or from a molecule that the method binds by under 3kT. They haven't been checked against measurements, and aren't rates of growth or etching.", "tables": [{"of": "From the gas over the saddle. It's for a free site and an ideal gas at 1 Torr, and holds while adsorbed molecules mostly desorb again. None is given where they would mostly fill the site.", "rates": [{"celsius": 150, "log10_per_second": {"r²SCAN+rVV10": -14.0, "CCSD(T) on a cluster": -15.5, "HSE06-D3(BJ)": -13.7, "rev-vdW-DF2": -14.2, "RPBE": -26.2, "ωB97M-V": -13.4}, "spread_in_decades": 2.1}, {"celsius": 250, "log10_per_second": {"r²SCAN+rVV10": -11.1, "CCSD(T) on a cluster": -12.3, "HSE06-D3(BJ)": -10.9, "rev-vdW-DF2": -11.3, "RPBE": -21.0, "ωB97M-V": -10.7}, "spread_in_decades": 1.6}, {"celsius": 350, "log10_per_second": {"r²SCAN+rVV10": -9.2, "CCSD(T) on a cluster": -10.2, "HSE06-D3(BJ)": -9.0, "rev-vdW-DF2": -9.3, "RPBE": -17.5, "ωB97M-V": -8.8}, "spread_in_decades": 1.4}]}, {"of": "From the path's start over the saddle. The molecule can desorb instead, so this doesn't rank gases by how readily they react.", "rates": [{"celsius": 150, "log10_per_second": {"r²SCAN+rVV10": -7.2, "CCSD(T) on a cluster": -8.9, "HSE06-D3(BJ)": -7.4, "rev-vdW-DF2": -6.5, "RPBE": null, "ωB97M-V": -7.0}, "spread_in_decades": 2.4}, {"celsius": 250, "log10_per_second": {"r²SCAN+rVV10": -3.7, "CCSD(T) on a cluster": -5.1, "HSE06-D3(BJ)": -3.8, "rev-vdW-DF2": -3.1, "RPBE": null, "ωB97M-V": -3.5}, "spread_in_decades": 2.0}, {"celsius": 350, "log10_per_second": {"r²SCAN+rVV10": -1.3, "CCSD(T) on a cluster": -2.4, "HSE06-D3(BJ)": -1.4, "rev-vdW-DF2": -0.8, "RPBE": null, "ωB97M-V": -1.1}, "spread_in_decades": 1.6}]}, {"of": "Backwards from the path's end over the saddle. The molecule can desorb instead, so this doesn't rank gases by how readily they react.", "rates": [{"celsius": 150, "log10_per_second": {"r²SCAN+rVV10": -5.6, "CCSD(T) on a cluster": -7.0, "HSE06-D3(BJ)": -6.3, "rev-vdW-DF2": -4.9, "RPBE": null, "ωB97M-V": -5.7}, "spread_in_decades": 2.1}, {"celsius": 250, "log10_per_second": {"r²SCAN+rVV10": -2.4, "CCSD(T) on a cluster": -3.5, "HSE06-D3(BJ)": -3.0, "rev-vdW-DF2": -1.8, "RPBE": null, "ωB97M-V": -2.5}, "spread_in_decades": 1.7}, {"celsius": 350, "log10_per_second": {"r²SCAN+rVV10": -0.2, "CCSD(T) on a cluster": -1.1, "HSE06-D3(BJ)": -0.7, "rev-vdW-DF2": 0.3, "RPBE": null, "ωB97M-V": -0.3}, "spread_in_decades": 1.4}]}]}, "states": {"about": "All of these are r²SCAN+rVV10's, unless a key names another method. An atom's number is its place in the cell, and a bonded neighbour is any atom within about 1.3 times the sum of the covalent radii, which at a saddle can be a mere contact. Energies count from the surface before the step, with any arriving gas far away. An imaginary wavenumber is from DFT's curvature along a direction that the optimiser's model gave, so its size is a lower limit. Stiff vibrations are the harmonic ones above 1300 cm⁻¹, of the atoms around the reacting bonds alone. A slab's gap and edges are those of the whole thin slab at its k-points, surface states and underside included, so they aren't the material's own. Where a molecule has no bound empty level, its LUMO is a state of its box. The dipole is the whole cell's, and is positive where its positive end is on top.", "in_order": [{"state": "the surface before the step", "is": "a minimum", "lengths_Å": {"F133–Si85": 1.59}, "stiff_vibrations_per_cm": [3558], "bonded_neighbours_Å": {"Si85": "F133 1.59, N99 1.69, N94 1.71, N79 1.72", "F133": "Si85 1.59"}, "bader_charges_e": {"Si85": 3.27, "F133": -0.88}, "gap_eV": {"r²SCAN+rVV10": 4.66, "HSE06-D3(BJ)": 5.05}, "band_edges_from_the_vacuum_eV": {"r²SCAN+rVV10": {"highest_filled": -6.26, "lowest_empty": -1.6}, "HSE06-D3(BJ)": {"highest_filled": -6.92, "lowest_empty": -1.87}}, "dipole_e_Å": -0.94}, {"state": "the arriving gas", "is": "a molecule of BCl₃", "lengths_Å": {"B142–Cl144": 1.74}, "bonded_neighbours_Å": {"B142": "Cl143 1.74, Cl144 1.74, Cl145 1.74", "Cl144": "B142 1.74"}, "bader_charges_e": {"B142": 2.12, "Cl144": -0.71}, "homo_lumo_gap_eV": {"r²SCAN+rVV10": 5.6, "HSE06-D3(BJ)": 6.52}}, {"state": "the path's start", "is": "a minimum", "energy_eV": -0.39, "lengths_Å": {"Cl144–Si85": 4.68, "B142–F133": 2.74, "B142–Cl144": 1.73, "F133–Si85": 1.6}, "stiff_vibrations_per_cm": [3560], "bonded_neighbours_Å": {"Si85": "F133 1.60, N99 1.69, N94 1.71, N79 1.72", "F133": "Si85 1.60", "B142": "Cl144 1.73, Cl145 1.74, Cl143 1.75", "Cl144": "B142 1.73"}, "bader_charges_e": {"Si85": 3.27, "F133": -0.89, "B142": 2.13, "Cl144": -0.7, "sum over the atoms from the gas": 0.02}, "gap_eV": {"r²SCAN+rVV10": 3.77, "HSE06-D3(BJ)": 4.69}, "dipole_e_Å": -0.9}, {"state": "the saddle", "is": "a saddle", "energy_eV": 1.19, "lengths_Å": {"Cl144–Si85": 2.43, "B142–F133": 1.44, "B142–Cl144": 1.94, "F133–Si85": 2.23}, "angles_deg": {"B142–Cl144–Si85": 88, "F133–Si85–Cl144": 65, "Cl144–B142–F133": 94, "Si85–F133–B142": 110}, "imaginary_wavenumber_per_cm": 154, "stiff_vibrations_per_cm": [3563], "bonded_neighbours_Å": {"Si85": "N99 1.68, N94 1.70, N79 1.73, F133 2.23, Cl144 2.43", "F133": "B142 1.44, Si85 2.23", "B142": "F133 1.44, Cl145 1.80, Cl143 1.80, Cl144 1.94", "Cl144": "B142 1.94, Si85 2.43"}, "bader_charges_e": {"Si85": 3.13, "F133": -0.89, "B142": 2.19, "Cl144": -0.68}, "gap_eV": {"r²SCAN+rVV10": 3.8, "HSE06-D3(BJ)": 4.69}, "dipole_e_Å": -1.26}, {"state": "the path's end", "is": "a minimum", "energy_eV": -0.25, "lengths_Å": {"Cl144–Si85": 2.07, "B142–F133": 1.32, "B142–Cl144": 3.13, "F133–Si85": 4.54}, "stiff_vibrations_per_cm": [3563], "bonded_neighbours_Å": {"Si85": "N99 1.69, N94 1.71, N79 1.73, Cl144 2.07", "F133": "B142 1.32", "B142": "F133 1.32, Cl145 1.74, Cl143 1.74", "Cl144": "Si85 2.07"}, "bader_charges_e": {"Si85": 3.18, "F133": -0.85, "B142": 2.27, "Cl144": -0.79}, "gap_eV": {"r²SCAN+rVV10": 4.28, "HSE06-D3(BJ)": 5.05}, "dipole_e_Å": -0.9}, {"state": "the surface after the step", "is": "a minimum", "lengths_Å": {"Cl144–Si85": 2.07}, "stiff_vibrations_per_cm": [3559], "bonded_neighbours_Å": {"Si85": "N99 1.69, N94 1.72, N79 1.73, Cl144 2.07", "Cl144": "Si85 2.07"}, "bader_charges_e": {"Si85": 3.18, "Cl144": -0.79}, "gap_eV": {"r²SCAN+rVV10": 4.66, "HSE06-D3(BJ)": 5.05}, "band_edges_from_the_vacuum_eV": {"r²SCAN+rVV10": {"highest_filled": -6.29, "lowest_empty": -1.64}, "HSE06-D3(BJ)": {"highest_filled": -6.95, "lowest_empty": -1.9}}, "dipole_e_Å": -0.96}, {"state": "the leaving gas", "is": "a molecule of BCl₂F", "lengths_Å": {"B142–F133": 1.31}, "stiff_vibrations_per_cm": [1323], "bonded_neighbours_Å": {"F133": "B142 1.31", "B142": "F133 1.31, Cl145 1.74, Cl143 1.74"}, "bader_charges_e": {"F133": -0.84, "B142": 2.27}, "homo_lumo_gap_eV": {"r²SCAN+rVV10": 6.59, "HSE06-D3(BJ)": 7.53}}]}, "structures": {"about": "Positions in Å of the reacting groups and the atoms that hold them, with the vacuum along +z. The minima and saddles are r²SCAN+rVV10's. The slab is periodic in its plane, so two bonded atoms may be printed a cell apart.", "the path's start": "N79 1.99 1.40 11.54; Si85 1.54 2.22 12.97; N94 2.19 3.80 13.13; N99 -0.14 2.36 12.94; F133 2.02 1.40 14.25; B142 3.24 1.13 16.70; Cl143 3.93 -0.36 16.09; Cl144 1.71 1.10 17.51; Cl145 4.12 2.62 16.52", "the saddle": "N79 1.97 1.39 11.60; Si85 1.48 2.23 13.04; N94 2.22 3.76 13.18; N99 -0.18 2.43 12.90; F133 3.09 1.13 14.13; B142 2.83 1.15 15.54; Cl143 2.99 -0.50 16.24; Cl144 0.98 1.66 15.35; Cl145 3.80 2.43 16.35", "the path's end": "N79 1.98 1.39 11.57; Si85 1.51 2.23 13.00; N94 2.19 3.81 13.11; N99 -0.17 2.39 12.93; F133 4.68 -0.14 15.23; B142 4.37 0.24 16.45; Cl143 3.43 -0.83 17.44; Cl144 1.93 1.34 14.83; Cl145 4.94 1.78 17.02"}, "notes_on_the_results": {"doubts": ["The crystal's own narrow channels run straight through the slab, to its held back. Its lowest empty level lies at its back."]}, "run_times": ["search for a molecule's low forms with the learned potential OrbMol-v2, 2 runs (4 atoms): 10 to 11 s each on 8 vCPUs (AMD EPYC).", "search for the step's paths with the learned potential PET-MAD and D3(BJ) (145 atoms): 2,419 s on 16 vCPUs (AMD EPYC).", "r²SCAN+rVV10 relaxation, with the learned potential PET-MAD choosing the steps, 7 runs (141 to 145 atoms): 47 to 107 s each on 16 vCPUs (AMD EPYC, Intel Xeon).", "r²SCAN+rVV10 single point, with a search for lower electronic states, 10 runs (141 to 145 atoms): 50 to 139 s each on 16 vCPUs (AMD EPYC, Intel Xeon).", "r²SCAN+rVV10 relaxation of a molecule in the DFT code, with the learned potential PET-MAD choosing the steps, 3 runs (4 atoms): 17 to 32 s each on 8 vCPUs (AMD EPYC).", "r²SCAN+rVV10 single point of a molecule in the DFT code, with a search for lower electronic states, 5 runs (4 atoms): 17 to 38 s each on 8 vCPUs (AMD EPYC).", "r²SCAN+rVV10 search for saddles and their ends in the DFT code, with the learned potential PET-MAD choosing the steps (145 atoms): 957 s on 16 vCPUs (Intel Xeon).", "rev-vdW-DF2 single point of a molecule in the DFT code, with a search for lower electronic states, 4 runs (4 atoms): 12 to 36 s each on 8 vCPUs (AMD EPYC).", "RPBE single point of a molecule in the DFT code, with a search for lower electronic states, 4 runs (4 atoms): 7 to 18 s each on 8 vCPUs (AMD EPYC).", "HSE06-D3(BJ) single point of a molecule in the DFT code, with a search for lower electronic states, 4 runs (4 atoms): 13 to 36 s each on 8 vCPUs (AMD EPYC).", "ωB97M-V single point of a molecule in the DFT code, with a search for lower electronic states, 4 runs (4 atoms): 33 to 93 s each on 8 vCPUs (AMD EPYC).", "rev-vdW-DF2 single point, with a search for lower electronic states, 3 runs (141 atoms): 35 to 78 s each on 16 vCPUs (AMD EPYC, Intel Xeon).", "RPBE single point, with a search for lower electronic states, 3 runs (141 atoms): 25 to 36 s each on 16 vCPUs (AMD EPYC).", "HSE06-D3(BJ) single point, with a search for lower electronic states, 3 runs (141 atoms): 12 to 18 s each on one H200.", "ωB97M-V single point, with a search for lower electronic states, 3 runs (141 atoms): 25 to 32 s each on one H200.", "rev-vdW-DF2 single points on 4 structures in the DFT code, with a search for lower electronic states (145 atoms): 256 s on 16 vCPUs (Intel Xeon).", "RPBE single points on 4 structures in the DFT code, with a search for lower electronic states (145 atoms): 119 s on 16 vCPUs (AMD EPYC).", "HSE06-D3(BJ) single points on 4 structures in the DFT code, with a search for lower electronic states (145 atoms): 52 s on one H100.", "ωB97M-V single points on 4 structures in the DFT code, with a search for lower electronic states (145 atoms): 98 s on one H200.", "r²SCAN+rVV10 force constants by finite differences in the DFT code, 5 runs (141 to 145 atoms): 455 to 754 s each on 16 vCPUs (AMD EPYC, Intel Xeon).", "r²SCAN+rVV10 force constants by finite differences in the DFT code, 2 runs (4 atoms): 57 to 112 s each on 8 vCPUs (AMD EPYC).", "search for bound states with the learned potential PET-MAD and D3(BJ) (145 atoms): 516 s on 16 vCPUs (AMD EPYC).", "search for low forms with the learned potential PET-MAD and D3(BJ) (141 atoms): 1,810 s on 16 vCPUs (AMD EPYC).", "r²SCAN+rVV10 relaxation of a molecule in the DFT code, with the learned potential OrbMol-v2 choosing the steps, 2 runs (4 atoms): 14 to 22 s each on 16 vCPUs (AMD EPYC).", "single points of a molecule or a capped cluster in HSE06-D3(BJ), ωB97M-V, r²SCAN+rVV10, in a triple-zeta basis, in the DFT code, 7 runs (4 to 15 atoms): 4 to 11 s each on 8 vCPUs (AMD EPYC).", "CCSD(T) of a molecule or a capped cluster in a triple-zeta basis, with MP2 in a quadruple-zeta one, in the DFT code, 4 runs (4 to 11 atoms): 7 to 51 s each on 8 vCPUs (AMD EPYC).", "CCSD(T) of a molecule or a capped cluster in a triple-zeta basis, with MP2 in a quadruple-zeta one, in the DFT code, 3 runs (15 atoms): 65 to 113 s each on 16 vCPUs (AMD EPYC, Intel Xeon)."]}